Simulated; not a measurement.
{"formula": "Ag2PdO2", "space_group": "Immm", "property": "relaxed structure and ground state", "method": {"name": "PBE0", "program": "dft", "in_general": "The crystal is relaxed with density functional theory in a plane-wave PAW code, using PBE0, a hybrid functional with a quarter of exact exchange, with spin. DFT starts from a learned potential's guess (PET-MAD or PET-OMat) where that lies near the starting structure, and from the starting structure too where the guess goes far. A few collinear magnetic orders are tried wherever a moment survives, and the relaxation keeps the starting symmetry unless such an order lowers it. All this is at 0 K, for perfectly ordered crystals, without zero-point energy, spin–orbit coupling, a Hubbard U or long-range dispersion forces. Here r²SCAN relaxes each crystal first and searches its magnetic orders. PBE0 then relaxes it again on a coarser k-mesh, and its energy is corrected to the usual mesh by the change that r²SCAN shows between the two. In HSE06, where we tested it, that leaves an error of about 2 meV per atom in an insulator, and up to 20 in a metal. Where both functionals give a crystal no moments and a gap of over 0.15 eV, and r²SCAN shows that the coarser mesh displaces its structure, that is corrected in the same way."}, "values": {"volume_Å3_per_atom": 13.95, "density_g_per_cm3": 8.43, "formation_energy_eV_per_atom": -0.234, "band_gap_eV": 1.69, "least_direct_gap_eV": 2.97, "magnetic_order": "none"}, "structure": {"cell": {"a": 3.022, "b": 4.507, "c": 10.243}, "sites": [["Ag", "4i", 0, 0, 0.3554], ["Pd", "2a", 0, 0, 0], ["O", "4j", 0.5, 0, 0.1318]], "relaxed_in": "PBE0", "starting_structure": "a measured one from the Crystallography Open Database", "before_relaxation": {"space_group": "Immm", "cell": {"a": 3.008, "b": 4.555, "c": 9.898}, "sites": [["Ag", "4i", 0, 0, 0.3576], ["Pd", "2a", 0, 0, 0], ["O", "4j", 0.5, 0, 0.1373]]}}, "measured": ["Measured at an unlisted temperature: a = 3.008 Å, b = 4.555 Å and c = 9.898 Å (Schreyer and Jansen, Solid State Sciences, 2001; COD 1509691). The relaxed volume is 2.9% larger. In the measured cell, the relaxed fractional coordinates put every atom within 0.06 Å of its measured place."], "notes_on_the_results": {"notes": ["Relaxed Ag₂PdO₂: space group Immm, 5 atoms in the primitive cell, 13.95 Å³ per atom, 8.43 g/cm³", "Neighbours: Ag has 4 O (2 at 2.26 and 2 at 2.74 Å, the nearest two 173° apart), 3 Ag (1 at 2.96 and 2 at 3.02 Å) and 4 Pd at 3.09 Å. Pd has 4 O at 2.03 Å, 2 Pd at 3.02 Å and 8 Ag at 3.09 Å. O has 2 Pd at 2.03 Å (96° apart) and 4 Ag (2 at 2.26 and 2 at 2.74 Å).", "The strongest bonds, judged by their lengths, form layers, but the longer bonds between those, of which the shortest is Ag–O at 2.74 Å, add up to enough for the network to count as three-dimensional.", "Formation energy: −0.234 eV per atom, from fcc Ag (space group Fm-3m), fcc Pd (space group Fm-3m, ferromagnetic in the lowest state that our search found in PBE0, unlike the real metal) and O₂ molecules.", "Magnetism: no moments. No lower state with moments came from a search in r²SCAN, or from a start with high spins in PBE0.", "r²SCAN had relaxed the crystal to 13.62 Å³ per atom.", "Band gap (PBE0): 1.69 eV, indirect, from the zone-boundary point k = (0.5, 0.5, 0.5) to Γ. The least direct gap is 2.97 eV, at Γ. On this structure r²SCAN's gap is 0.11 eV, and its least direct gap is 1.09 eV. Here k is in the reciprocal axes of the conventional cell."]}, "run_times": {"this_calculation": ["r²SCAN single point, 9 runs (5 atoms): from 2 s (135 k-points) to 15 s (135 k-points, spin-polarised) on 4 vCPUs (AMD EPYC), summing to 62 s.", "r²SCAN relaxation, 2 runs (5 atoms): 23 s (320 k-points, 9 steps) and 25 s (512 k-points, 2 steps) on 4 vCPUs (AMD EPYC).", "PBE0 single point, 5 runs (5 atoms): from 12 s (135 k-points) to 58 s (243 k-points) on 16 vCPUs (AMD EPYC), summing to 2.3 min.", "PBEsol+U single point (5 atoms, 48 k-points, spin-polarised): 3 s on 4 vCPUs (AMD EPYC).", "PBE0 relaxation, 2 runs (5 atoms, 8 steps): 86 s (135 k-points) and 2.9 min (256 k-points) on 16 vCPUs (AMD EPYC).", "r²SCAN single point with band energies, 2 runs (5 atoms, 320 k-points): 4 s (bands at 21 k-points) and 8 s (bands at 307 k-points) on 4 vCPUs (AMD EPYC).", "PBE0 single point with band energies (5 atoms, 243 k-points, bands at 6 k-points): 34 s on 16 vCPUs (AMD EPYC).", "Together these used 2.1 vCPU-hours."]}}